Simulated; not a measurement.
{"formula": "Nb3VSn2C2", "space_group": "P3m1", "property": "Bader charges", "method": {"name": "r²SCAN, with Bader's analysis of the density", "program": "our DFT code", "known_error": "In our tests on over 100 crystals, our DFT code's and VASP's mean charges of an element differed by 0.01 e in the median, and by about 0.3 e at most, in perchlorates, where our DFT code's match a calculation with all the electrons."}, "notes": ["A Bader charge is not an oxidation state: in a salt it's usually smaller, and in an alloy it also counts how the atoms share the space.", "Our own script averages the atoms' charges, and gives any maximum of the density on a bond between two like atoms of a non-metal or metalloid to those atoms.", "Electrons between the atoms, as in an electride, count as an atom's unless the density has a maximum there.", "The values leave out spin–orbit coupling.", "The remaining notes are on the crystal's structure and ground state.", "r²SCAN puts grey tin, the reference for Sn, about 0.1 eV per atom too far below white tin, the metal (against the real difference in Mehl et al., arXiv:2010.07168). So a metal's formation energy can be about 0.1 eV too high for each Sn atom, as our fit to measured intermetallics also finds, with a wide scatter. That changes its energy above the hull only where elemental Sn is a competing phase."], "values": {"mean_charges_e": {"Nb": 1.28, "V": 1.22, "Sn": -0.65, "C": -1.87}, "mean_basin_volumes_Å3": {"Nb": 13.8, "V": 9.9, "Sn": 24.0, "C": 11.6}}, "structure": {"cell": {"a": 3.234, "c": 13.538}, "sites": [["Nb", "1a", 0, 0, 0], ["Nb", "1a", 0, 0, 0.344], ["Nb", "1b", "1/3", "2/3", 0.514], ["V", "1b", "1/3", "2/3", 0.8476], ["Sn", "1a", 0, 0, 0.6866], ["Sn", "1b", "1/3", "2/3", 0.1725], ["C", "1c", "2/3", "1/3", 0.4291], ["C", "1c", "2/3", "1/3", 0.9149]], "relaxed_in": "r²SCAN", "starting_structure": "a calculated one from the Open Quantum Materials Database"}, "ground_state": {"method": "r²SCAN", "program": "our DFT code", "energy_above_hull_meV_per_atom": 22, "magnetic_order": "none"}, "run_times": {"this_property": ["Our DFT code, r²SCAN single point with Bader charges (8 atoms, 900 k-points): 35 s on 4 vCPUs (AMD EPYC)."]}}